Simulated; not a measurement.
{"formula": "AlF3", "space_group": "P4/mbm", "property": "phonon spectrum", "method": {"name": "harmonic phonons by finite displacements in r²SCAN", "program": "Our DFT code for the forces and phonopy 4.13 for the interpolation, with our own scripts for the force constants and sums", "known_error": "In our tests of r²SCAN, 11 of 136 crystals with a measured structure had an imaginary mode, and in 7 crystals whose lowest mode was at 20i to 73i cm⁻¹, VASP's lay within 9 cm⁻¹ of it."}, "notes": ["The force constants are from frozen waves at 9 distinct wavevectors, on a superlattice that is at least 14 Å across.", "The LO–TO splitting is from Born charges and ε∞ found by perturbation theory in our DFT code with r²SCAN.", "The optical frequencies at Γ are without the shift of the longitudinal modes.", "The zone's boundary is listed only where a wave doubles the cell.", "The dispersion's lines are in the reciprocal axes of the conventional cell, and run from Γ up to the wave that doubles the primitive cell. A point with * is interpolated, which is least sure for the lowest branches, and can make a real mode imaginary. At ζ = 0 the longitudinal modes have their shift for that direction. Only the lowest and the highest modes are listed, and … stands for the rest.", "A negative frequency is an imaginary one.", "The remaining notes are on the crystal's structure and ground state.", "The gap of a halide in r²SCAN is typically 25 to 35% too narrow, by our tests."], "caution": "Some of these results are doubtful; see the notes after them.", "values": {"has_imaginary_modes": true, "most_imaginary_frequency_cm-1": -58, "most_imaginary_at": "Z", "highest_frequency_cm-1": 811, "optical_frequencies_at_gamma_cm-1": [102, 109, 115, 115, 115, 115, 116, 121, 134, 149, 152, 155, 155, 160, 169, 169, 189, 192, 192, 192, 194, 200, 209, 209, 210, 228, 228, 230, 235, 240, 242, 242, 242, 244, 245, 247, 247, 247, 247, 252, 254, 254, 257, 260, 260, 262, 262, 263, 265, 277, 277, 280, 295, 304, 304, 304, 306, 308, 318, 319, 325, 325, 327, 330, 330, 338, 356, 356, 356, 378, 378, 384, 396, 397, 397, 423, 424, 460, 486, 497, 508, 508, 528, 528, 552, 556, 568, 568, 580, 581, 595, 595, 603, 634, 653, 653, 654, 655, 657, 657, 657, 657, 659, 659, 659, 659, 663, 664, 692, 714, 723, 727, 727, 743, 766, 767, 767], "highest_longitudinal_frequency_at_gamma_cm-1": 811, "frequencies_at_zone_boundary_cm-1": {"Z": [-58, -58, -31, -31, 39, 51, 90, 96, 105, 105, 127, 127, 140, 153, 159, 159, 165, 165, 165, 167, 171, 187, 206, 206, 206, 210, 211, 211, 218, 240, 248, 253, 253, 255, 255, 266, 275, 280, 294, 295, 297, 297, 300, 300, 300, 320, 321, 321, 323, 325, 325, 332, 345, 346, 346, 346, 352, 352, 357, 362, 363, 363, 365, 365, 366, 366, 367, 376, 380, 405, 433, 451, 464, 464, 469, 469, 482, 487, 493, 505, 521, 526, 526, 538, 541, 549, 549, 553, 555, 558, 564, 565, 568, 568, 568, 568, 586, 588, 588, 589, 589, 592, 593, 616, 622, 635, 640, 650, 650, 654, 654, 699, 719, 727, 727, 730, 734, 735, 735, 742], "A": [-58, -58, -31, -31, 44, 44, 93, 93, 107, 107, 130, 130, 155, 155, 160, 160, 165, 165, 166, 166, 198, 198, 202, 202, 209, 209, 211, 211, 220, 220, 226, 226, 255, 255, 261, 261, 270, 270, 287, 287, 296, 296, 303, 303, 309, 309, 322, 322, 324, 324, 329, 329, 345, 345, 345, 345, 359, 359, 360, 360, 365, 365, 366, 366, 375, 375, 379, 379, 410, 410, 429, 429, 453, 453, 467, 467, 484, 484, 496, 496, 528, 528, 534, 534, 543, 543, 543, 543, 560, 560, 561, 561, 567, 567, 572, 572, 581, 581, 593, 593, 601, 601, 604, 604, 625, 625, 635, 635, 660, 660, 690, 690, 708, 708, 723, 723, 741, 741, 743, 743], "R": [-56, -56, -34, -34, 38, 38, 99, 99, 107, 107, 134, 134, 152, 152, 157, 157, 160, 160, 169, 169, 176, 176, 206, 206, 208, 208, 220, 220, 225, 225, 244, 244, 251, 251, 257, 257, 272, 272, 290, 290, 300, 300, 302, 302, 306, 306, 318, 318, 321, 321, 325, 325, 346, 346, 349, 349, 358, 358, 361, 361, 363, 363, 368, 368, 376, 376, 383, 383, 392, 392, 438, 438, 449, 449, 471, 471, 489, 489, 497, 497, 525, 525, 529, 529, 537, 537, 554, 554, 555, 555, 562, 562, 575, 575, 577, 577, 586, 586, 588, 588, 589, 589, 612, 612, 616, 616, 639, 639, 653, 653, 700, 700, 708, 708, 721, 721, 738, 738, 745, 745], "X": [61, 61, 72, 72, 104, 104, 109, 109, 123, 123, 128, 128, 143, 143, 160, 160, 161, 161, 176, 176, 189, 189, 199, 199, 211, 211, 216, 216, 218, 218, 228, 228, 233, 233, 238, 238, 246, 246, 246, 246, 250, 250, 257, 257, 258, 258, 261, 261, 263, 263, 266, 266, 270, 270, 290, 290, 301, 301, 310, 310, 312, 312, 317, 317, 325, 325, 334, 334, 347, 347, 363, 363, 380, 380, 394, 394, 423, 423, 436, 436, 475, 475, 480, 480, 514, 514, 547, 547, 562, 562, 576, 576, 604, 604, 618, 618, 640, 640, 643, 643, 655, 655, 657, 657, 658, 658, 660, 660, 663, 663, 698, 698, 706, 706, 744, 744, 762, 762, 795, 795], "M": [76, 76, 85, 85, 88, 88, 98, 98, 105, 105, 152, 152, 162, 162, 162, 162, 163, 163, 180, 180, 185, 185, 187, 187, 195, 195, 219, 219, 225, 225, 227, 227, 234, 234, 238, 238, 240, 240, 243, 243, 255, 255, 256, 256, 256, 256, 260, 260, 264, 264, 266, 266, 267, 267, 299, 299, 300, 300, 303, 303, 312, 312, 318, 318, 330, 330, 332, 332, 349, 349, 349, 349, 376, 376, 393, 393, 436, 436, 460, 460, 460, 460, 479, 479, 514, 514, 535, 535, 551, 551, 599, 599, 614, 614, 618, 618, 635, 635, 655, 655, 657, 657, 657, 657, 661, 661, 663, 663, 664, 664, 677, 677, 690, 690, 734, 734, 785, 785, 790, 790]}, "dispersion_cm-1": {"(ζ, 0, 0)": {"ζ = 0": [0, 0, 0, 102, 109, 115, 115, 115, 116, 116, 121, 134, 149, 152, 155, 155, 161, 169, 169, 189, 192, "…", 743, 753, 766, 767, 810], "ζ = 1/4*": [31, 39, 63, 88, 98, 100, 108, 113, 125, 125, 126, 131, 150, 156, 157, "…", 743, 759, 761, 780, 806], "ζ = 1/2": [61, 61, 72, 72, 104, 104, 109, 109, 123, 123, 128, 128, 143, 143, 160, 160, 161, 161, 176, 176, 189, 189, 199, 199, 211, 211, 216, 216, 218, 218, "…", 698, 698, 706, 706, 744, 744, 762, 762, 795, 795]}, "(ζ, ζ, 0)": {"ζ = 0": [0, 0, 0, 102, 109, 115, 115, 115, 116, 116, 121, 134, 149, 152, 155, 155, 161, 169, 169, 189, 192, "…", 743, 753, 766, 767, 810], "ζ = 1/4*": [43, 50, 87, 87, 90, 96, 104, 110, 115, 117, 128, 139, 153, 156, 157, "…", 743, 764, 776, 780, 804], "ζ = 1/2": [76, 76, 85, 85, 88, 88, 98, 98, 105, 105, 152, 152, 162, 162, 162, 162, 163, 163, 180, 180, 185, 185, 187, 187, 195, 195, 219, 219, 225, 225, "…", 677, 677, 690, 690, 734, 734, 785, 785, 790, 790]}, "(0, 0, ζ)": {"ζ = 0": [0, 0, 0, 102, 109, 115, 115, 115, 115, 116, 121, 134, 149, 152, 155, 155, 161, 169, 169, 189, 192, "…", 727, 727, 743, 766, 767, 767, 811], "ζ = 1/4": [87, 87, 122, 122, 128, 128, 130, 130, 131, 133, 134, 134, 139, 143, 145, 151, 152, 152, 156, 156, 160, "…", 747, 760, 764, 772, 772, 774], "ζ = 1/2": [-58, -58, -31, -31, 39, 51, 90, 96, 105, 105, 127, 127, 140, 153, 159, 159, 165, 165, 165, 167, 171, "…", 727, 727, 730, 734, 735, 735, 742]}}, "density_of_states": {"bin_width_cm-1": 50, "percent_of_modes": [0, 3, 8, 9, 11, 8, 12, 8, 4, 5, 5, 7, 6, 4, 5, 3, 0], "percent_imaginary": 0.6}, "mean_frequency_cm-1": null, "zero_point_energy_meV_per_atom": null, "vibrational_entropy_J_per_K_mol_atoms": null, "isochoric_heat_capacity_J_per_K_mol_atoms": null}, "structure": {"cell": {"a": 11.488, "c": 3.597}, "sites": [["Al", "2c", 0, 0.5, 0.5], ["Al", "8j", 0.0759, 0.208, 0.5], ["F", "2d", 0, 0.5, 0], ["F", "4h", 0.2845, 0.7845, 0.5], ["F", "8i", 0.0773, 0.2085, 0], ["F", "8j", 0.0002, 0.3446, 0.5], ["F", "8j", 0.0671, 0.8588, 0.5]], "relaxed_in": "r²SCAN", "starting_structure": "a calculated one from the Materials Project"}, "ground_state": {"method": "r²SCAN", "program": "our DFT code", "energy_above_hull_meV_per_atom": 15, "magnetic_order": "none"}, "notes_on_the_results": {"notes": ["There are imaginary modes at 3 of the 9 wavevectors that were calculated. The lowest calculated mode is 58i cm⁻¹ at Z. It has 100% of its kinetic energy on F. F moves furthest. So the crystal would distort at 0 K, unless zero-point motion prevents it. Heat can make such a structure stable, which harmonic phonons can't show.", "The sums over the modes don't count as values, since they need every mode to be real. With every imaginary mode, which is 0.6% of all, taken as a real one of the same size, the sums over the zone give a mean frequency of 383 cm⁻¹, a zero-point energy of 71.2 meV per atom, and at 298 K an entropy of 17.5 and a heat capacity of 18.5 J/(K·mol of atoms).", "The remaining notes are on the crystal's structure and ground state.", "The crystal lies 15 meV per atom above another structure of this formula, a measured one (COD 1000467) in space group R-3c."]}, "run_times": {"this_property": ["Our DFT code, r²SCAN single point (40 atoms, 32 k-points): 25 s on 4 vCPUs (AMD EPYC).", "Our DFT code, r²SCAN single point, 89 runs: from 10 s (40 atoms, 32 k-points) to 35 s (80 atoms, 16 k-points) on 16 vCPUs (AMD EPYC), summing to 33 min.", "Our DFT code, r²SCAN single point, 31 runs (160 atoms): from 56 s to 2.2 min (both of those: 8 k-points) on 16 vCPUs, summing to 36 min.", "Our DFT code, r²SCAN DFPT permittivity and Born charges with their ground state (40 atoms, 20 k-points, further k-points of its own for the field's response): 18 s on 16 vCPUs (AMD EPYC).", "phonopy, phonon spectrum and thermal properties from given force constants (40 atoms): 10 s on 4 vCPUs (AMD EPYC).", "phonopy, phonon density of states from given force constants (40 atoms): 4 s on 4 vCPUs (AMD EPYC).", "phonopy, phonon dispersion from given force constants (40 atoms): 4 s on 4 vCPUs (AMD EPYC).", "Together these used 19 vCPU-hours."]}}